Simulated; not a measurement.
{"formula": "Cs4Os2OCl10", "space_group": "Pbca", "property": "Mössbauer parameters", "of": {"nucleus": "189Os"}, "method": {"name": "r²SCAN+rVV10", "program": "dft", "known_error": "These runs use's own PAW data, which differ from the ground state's."}, "notes": ["The parameters are for atoms at rest. Velocities are for the γ ray of 36.2 keV. The coupling is eQVzz, for the ground level's tabulated quadrupole moment Q of +860 mb (Stone, IAEA, INDC(NDS)-0833, 2021).", "The isomer shift is against a source of ¹⁸⁹Ir, from the density at the nucleus by a straight line that is fitted to the measured shifts of 5 sites. So few sites, none of them in an alloy, make the known error itself unsure, and three of them are complex ions, which we calculated in salts of our own choice. We haven't compared this nucleus's calculated couplings with measured ones.", "Spin–orbit coupling is left out, which can move the gradients at and beside Os. In our tests it moved some heavy elements' by next to nothing, and Bi's in Bi₂Se₃ by over half.", "The remaining notes are on the crystal's structure and ground state.", "With spin–orbit coupling a gap in r²SCAN+rVV10 is usually too narrow, so it needn't be nearer the real one than the gap without."], "caution": "The crystal's structure or ground state is in some doubt; see the notes after the results.", "values": {"sites": {"Os": {"isomer_shift_mm_per_s": 1.03, "quadrupole_coupling_mm_per_s": 7.48, "Vzz_1e21_V_per_m2": 10.5, "asymmetry": 0.29, "Vzz_axis": "towards a neighbouring O"}}}, "structure": {"cell": {"a": 11.476, "b": 13.831, "c": 12.511}, "sites": [["Cs", "8c", 0.0203, 0.1455, 0.2755], ["Cs", "8c", 0.2129, 0.637, 0.8972], ["Os", "8c", 0.0913, 0.5926, 0.5565], ["O", "4a", 0, 0, 0], ["Cl", "8c", 0.0177, 0.0967, 0.7812], ["Cl", "8c", 0.028, 0.2193, 0.0121], ["Cl", "8c", 0.2088, 0.7156, 0.6308], ["Cl", "8c", 0.2101, 0.6041, 0.4012], ["Cl", "8c", 0.2252, 0.0179, 0.1342]], "relaxed_in": "r²SCAN+rVV10", "starting_structure": "a calculated one from the Materials Project"}, "ground_state": {"method": "r²SCAN+rVV10", "program": "dft", "energy_above_hull_meV_per_atom": 12, "magnetic_order": "none"}, "notes_on_the_results": {"notes": ["By Löwdin's projections in the DFT code, Os's d orbitals hold 6.38 electrons, and dxy + dx²−y² − (dxz + dyz)/2 − dz² is +0.66, with z along the axis of Vzz. These counts move charge from anions to cations, so they compare only between sites with like neighbours, and to about 0.03 electron. A positive imbalance makes Vzz more positive, but uneven p orbitals, which aren't counted, often outweigh it.", "The remaining notes are on the crystal's structure and ground state.", "The ground state's band edges weren't searched for again with spin–orbit coupling, so its gap with that may be too wide.", "At its size, the gap in r²SCAN+rVV10 is typically 20 to 40% too narrow, by our tests, and can be under half the real one."]}, "run_times": {"this_property": ["r²SCAN+rVV10 single point with electric field gradients (68 atoms, 24 k-points): 1.8 min on 4 vCPUs (Intel Xeon).", "r²SCAN+rVV10 single point (68 atoms, 24 k-points): 3.7 min on 16 vCPUs (Intel Xeon).", "Together these used 66 vCPU-minutes."]}}